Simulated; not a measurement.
{"formula": "CaFeO(AsO4)", "space_group": "P2_12_12_1", "property": "refractive index and optical absorption", "method": {"name": "r²SCAN+U by independent particles, moved to HSE06's gap, without excitons, local fields, phonons or spin–orbit coupling", "program": "dft", "known_error": "We have no test on magnets, and in our tests on 54 other crystals with direct gaps over 1.2 eV, it missed the refractive index measured below the gap by 3% on average."}, "notes": ["In a magnet one shift for all transitions is crude, and those within an ion's own shell, which colour many such crystals, are missing.", "The onsets share the error of HSE06's gap. In our tests on 44 magnetic insulators of 3d metals, HSE06 missed the measured gap, mostly an edge of absorption, by 0.7 eV on average, and was usually too wide.", "Coordinates of k are in the reciprocal axes of the conventional cell.", "The remaining notes are on the crystal's structure and ground state.", "In our tests on oxides, the gap in r²SCAN with a U missed measured ones by 0.5 eV on average, and was about as often too wide as too narrow.", "r²SCAN+U can choose the wrong magnetic order, or give one to a crystal that really has none."], "values": {"refractive_index_at_long_wavelengths": 1.91, "electronic_permittivity": 3.64, "refractive_index_at_589_nm": 1.97, "refractive_index_at_589_nm_by_polarisation": {"along a": 2.07, "along b": 1.89, "along c": 1.94}, "birefringence_at_long_wavelengths": 0.148, "birefringence_at_589_nm": 0.183, "abbe_number": 19, "onset_of_direct_absorption_at_1_per_μm_eV": 3.46, "onset_above_band_gap_eV": 0.09, "onset_of_direct_absorption_at_10_per_μm_eV": 3.73, "direct_absorption_at_589_nm_per_μm": 0, "efficiency_of_an_ideal_solar_cell_0.5_μm_thick_by_direct_absorption_percent": 1.3}, "structure": {"cell": {"a": 5.905, "b": 7.614, "c": 8.938}, "sites": [["Ca", "4a", 0.0207, 0.1573, 0.1648], ["Fe", "4a", 0.247, 0.2601, 0.5072], ["As", "4a", 0.0218, 0.6017, 0.6943], ["O", "4a", 0.0097, 0.136, 0.4178], ["O", "4a", 0.0092, 0.9237, 0.9215], ["O", "4a", 0.099, 0.7645, 0.5785], ["O", "4a", 0.231, 0.1332, 0.7194], ["O", "4a", 0.2423, 0.577, 0.8137]], "relaxed_in": "r²SCAN+U (U = 2.5 eV on Fe)", "starting_structure": "a calculated one from the Materials Project"}, "ground_state": {"method": "r²SCAN+U", "program": "dft", "energy_above_hull_meV_per_atom": 49, "magnetic_order": "antiferromagnetic"}, "notes_on_the_results": {"notes": ["Every transition is moved up by 1.01 eV, which makes the least direct gap 3.38 eV, as in HSE06. That is also its band gap, to within 0.02 eV.", "The transition across r²SCAN+U's least direct gap, at the zone-boundary point k = (0.5, 0, 0), is forbidden or nearly so: its Kane energy 2|p|²/m is under 0.01 eV. The first transition at that point whose mean Kane energy is 1 eV or more lies 2.62 eV higher.", "The polarisations' onsets lie close together: their spread, from where one reaches 1 per μm to where all do, is 0.04 eV.", "Up to 10 eV, the mean ε₂, smoothed by 0.1 eV, has 5 peaks, of which the lowest in energy and the most prominent are 2.6 at 3.8 eV, 2.0 at 4.6 eV, 2.4 at 6.5 eV and 2.3 at 7.1 eV."]}, "run_times": {"this_property": ["HSE06 single point with band energies (32 atoms, 24 k-points, bands at 4 k-points, spin-polarised): 3.0 min on 16 vCPUs (AMD EPYC).", "r²SCAN+U single point with independent-particle optics (32 atoms, 120 k-points, 60-point k-mesh for the optics, 272 bands, k·p interpolation between the k-points, spin-polarised): 2.8 min on 16 vCPUs (AMD EPYC).", "r²SCAN+U single point with independent-particle optics (32 atoms, 120 k-points, 1 k-point for the optics, 85 empty bands, spin-polarised): 2.9 min on 16 vCPUs (AMD EPYC).", "Together these used 2.3 vCPU-hours."]}}